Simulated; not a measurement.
{"formula": "HfZrCu6", "space_group": "Pmm2", "property": "orbital make-up of the electronic states", "method": {"name": "r²SCAN, with Löwdin's projections of the states", "program": "our DFT code", "known_error": "In our tests on 61 crystals, our DFT code and VASP agreed within 0.05 eV on a centre and 1 point on a share nine times in ten, but another choice of orbitals often changes a share by 10 to 60% of itself, and typically moves a centre by 0.1 eV, or by 0.3 for an early metal's d and 0.7 for a metal's p."}, "notes": ["Our DFT code projects the states on free atoms' orbitals, made orthogonal by Löwdin's method, and our own script averages over energy, so counts and shares are approximate.", "A shell's centre is the mean energy of the middle 80% of its filled states, over all its element's atoms, and its marks are the means around their 10% and 90% points. Its count includes its share of the bonds, so a formally empty shell has one too.", "Energies are from the Fermi level, and states are counted down to −12 eV, or −17 for Hf 5d and Zr 4d. A shell may have gaps between its marks, so its centre is a mean and needn't be a level. Weight in a distant band can pull a mark far out, and the centre too.", "Densities of states are of both spins, and are converged to about 5%, except beside narrow peaks and in dips. Those at the Fermi level are averaged over about 0.1 eV, so beside a steep edge they take in its tail.", "The rest of the states lies in shells that aren't named, such as most elements' outer s, or in no orbital, as between the atoms. Most metals' empty p shells aren't projected on, so their neighbours' counts and shares take in part of that weight.", "These states are calculated without spin–orbit coupling, which would split Hf 5d."], "values": {"filled_shells": {"Hf 5d": {"electrons_per_atom": 3.4, "centre_eV": -2.7, "lower_mark_eV": -5.3, "upper_mark_eV": -0.3}, "Zr 4d": {"electrons_per_atom": 3.4, "centre_eV": -2.55, "lower_mark_eV": -5.2, "upper_mark_eV": -0.3}, "Cu 3d": {"electrons_per_atom": 9.7, "centre_eV": -3.39, "lower_mark_eV": -4.5, "upper_mark_eV": -2.4}}, "states_at_the_fermi_level_per_eV_per_atom": 0.54, "mean_states_per_eV_per_atom_in_ranges_from_the_fermi_level": {"−1.5 to 0 eV": 0.5, "−0.3 to 0 eV": 0.52, "0 to 0.3 eV": 0.46, "0 to 1.5 eV": 0.39}, "shares_at_the_fermi_level_percent": {"Zr 4d": 29, "Hf 5d": 27, "Cu 3d": 17, "the rest": 27}, "states_at_the_fermi_level_per_eV_per_atom_of_its_element": {"Hf 5d": 1.17, "Zr 4d": 1.28, "Cu 3d": 0.12}}, "structure": {"cell": {"a": 4.408, "b": 5.631, "c": 4.523}, "sites": [["Hf", "1a", 0, 0, 0], ["Zr", "1d", 0.5, 0.5, 0.3114], ["Cu", "1b", 0, 0.5, 0.9563], ["Cu", "1c", 0.5, 0, 0.348], ["Cu", "2g", 0, 0.2537, 0.4956], ["Cu", "2h", 0.5, 0.2384, 0.8163]], "relaxed_in": "r²SCAN", "starting_structure": "a calculated one from the Open Quantum Materials Database"}, "ground_state": {"method": "r²SCAN", "program": "our DFT code", "energy_above_hull_meV_per_atom": 42, "magnetic_order": "none"}, "notes_on_the_results": {"notes": ["Within 1.5 eV of the Fermi level the density of states, per eV and atom and averaged over about 0.1 eV, is highest (0.57) at +1.35 eV. Within 1.5 eV of the Fermi level it is lowest (0.28) at +0.60 eV."]}, "run_times": {"this_property": ["Our DFT code, r²SCAN single point with density of states (8 atoms, 448 k-points, 2,700-point k-mesh for the density of states): 62 s on 16 vCPUs (AMD EPYC)."]}}